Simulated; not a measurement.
{"formula": "TlInP2S7", "space_group": "C2", "property": "refractive index and optical absorption", "method": {"name": "r²SCAN+rVV10 by independent particles, moved to HSE06's gap, without excitons, local fields, phonons or spin–orbit coupling", "program": "dft", "known_error": "In our tests on 54 crystals with direct gaps over 1.2 eV, it missed the refractive index measured below the gap by 3% on average, while Abbe numbers were about a quarter too high, and absorption near the edge was often only half the measured."}, "notes": ["If p, d or f levels of Tl form a band edge, spin–orbit coupling mixes them, which can brighten a weak or forbidden transition, though not one that parity forbids, and can shrink the spread between polarisations.", "The onsets share the error of HSE06's gap. In our tests on 150 semiconductors to which it gave 1 to 4 eV, HSE06 missed the measured gap by 0.3 eV on average, and was up to about 1 eV too narrow in ionic ones.", "The remaining notes are on the crystal's structure and ground state.", "The gap in r²SCAN+rVV10 is typically 20 to 30% too narrow, by our tests."], "structure": {"cell": {"a": 8.727, "b": 9.953, "c": 6.213, "beta": 97.35}, "sites": [["Tl", "2a", 0, 0, 0], ["In", "2b", 0, 0.5977, 0.5], ["P", "4c", 0.1982, 0.2588, 0.5914], ["S", "2b", 0, 0.133, 0.5], ["S", "4c", 0.1419, 0.4209, 0.7606], ["S", "4c", 0.174, 0.6358, 0.1959], ["S", "4c", 0.1969, 0.7873, 0.6747]], "relaxed_in": "r²SCAN+rVV10", "starting_structure": "a guess, made by putting other elements into another crystal's structure, and relaxing or resizing it with learned potentials"}, "values": {"refractive_index_at_long_wavelengths": 2.38, "electronic_permittivity": 5.66, "refractive_index_at_589_nm": 2.51, "refractive_index_at_589_nm_by_polarisation": {"nearly perpendicular to the ab plane": 2.47, "along b": 2.49, "at 4° from a": 2.56}, "birefringence_at_long_wavelengths": 0.061, "birefringence_at_589_nm": 0.083, "abbe_number": 14, "onset_of_direct_absorption_at_1_per_μm_eV": 3.22, "onset_above_band_gap_eV": 0.32, "onset_of_direct_absorption_at_10_per_μm_eV": 3.78, "direct_absorption_at_589_nm_per_μm": 0, "efficiency_of_an_ideal_solar_cell_0.5_μm_thick_by_direct_absorption_percent": 2.7}, "ground_state": {"method": "r²SCAN+rVV10", "program": "dft", "energy_above_hull_meV_per_atom": 2, "magnetic_order": "none"}, "notes_on_the_results": {"notes": ["Every transition is moved up by 0.70 eV, which makes the least direct gap 3.06 eV, as in HSE06. The band gap in HSE06 is 2.89 eV, and without phonons nothing is absorbed between the two.", "The transition across r²SCAN+rVV10's least direct gap, at Γ, is weak: its Kane energy 2|p|²/m is 0.23 eV, as a mean over polarisations. The first transition at that point whose mean Kane energy is 1 eV or more lies 1.67 eV higher.", "Some polarisation reaches 1 per μm at 3.11 eV, and at 3.26 eV all of them do, a spread of 0.15 eV. The first polarisation lies at 20° from c and the last along b, 90° apart.", "Up to 10 eV, the mean ε₂, smoothed by 0.1 eV, has peaks of 9.1 at 5.9 eV and 7.2 at 8.7 eV.", "Sunlight (AM1.5G) offers 2.5 mA/cm² above the band gap of 2.89 eV, of which a film 500 nm thick on a mirror, with no reflection at its front, absorbs 1.1 by direct transitions. With only the radiative loss of a perfect absorber with that gap, a film's efficiency would be 2.7%."]}, "run_times": {"this_property": ["HSE06 single point with band energies (11 atoms, 36 k-points, bands at 7 k-points): 40 s on 16 vCPUs (Intel Xeon).", "r²SCAN+rVV10 single point with independent-particle optics (11 atoms, 75 k-points, 89 bands, k·p interpolation between the k-points): 30 s on 4 vCPUs (AMD EPYC).", "r²SCAN+rVV10 single point with independent-particle optics (11 atoms, 75 k-points, 1 k-point for the optics, 20 empty bands): 28 s on 4 vCPUs (Intel Xeon).", "Together these used 15 vCPU-minutes."]}}